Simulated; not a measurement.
{"formula": "LuFe2O4", "space_group": "R-3m", "property": "relaxed structure and ground state", "method": {"name": "AM05", "program": "VASP 6.6.1", "in_general": "The crystal is relaxed with density functional theory in VASP, a plane-wave PAW code, using AM05, a GGA functional, with spin. DFT starts from a learned potential's guess (PET-MAD or PET-OMat) where that lies near the starting structure, and from the starting structure too where the guess goes far. A few collinear magnetic orders are tried wherever a moment survives, and the relaxation keeps the starting symmetry unless such an order lowers it. All this is at 0 K, for perfectly ordered crystals, without zero-point energy, spin–orbit coupling, a Hubbard U or long-range dispersion forces. VASP gives the energies, forces and stresses, and our own optimiser moves the atoms and the cell, with the stress corrected for the finite cutoff.", "caveats": ["The ground state's runs didn't search the filling of the open d or f shell, so a state of lower energy, perhaps with a gap, may have been missed."]}, "caution": "Some of these results are doubtful; see the notes after them.", "structure": {"cell": {"a": 3.392, "c": 24.947}, "sites": [["Lu", "3a", 0, 0, 0], ["Fe", "6c", 0, 0, 0.2124], ["O", "6c", 0, 0, 0.1269], ["O", "6c", 0, 0, 0.2911]], "relaxed_in": "AM05", "starting_structure": "a calculated one from the Materials Project", "before_relaxation": {"space_group": "R-3m", "cell": {"a": 3.471, "c": 25.368}, "sites": [["Lu", "3a", 0, 0, 0], ["Fe", "6c", 0, 0, 0.2143], ["O", "6c", 0, 0, 0.1284], ["O", "6c", 0, 0, 0.293]]}}, "values": {"volume_Å3_per_atom": 11.84, "density_g_per_cm3": 7.03, "band_gap_eV": 0.0, "magnetic_order": "antiferromagnetic", "net_spin_moment_μB_per_formula_unit": 0.0, "largest_atomic_spin_moment_μB": 3.3}, "notes_on_the_results": {"notes": ["Relaxed LuFe₂O₄: space group R-3m, 7 atoms in the primitive cell, 11.84 Å³ per atom, 7.03 g/cm³", "Neighbours: Lu has 6 O at 2.22 Å [LuO₆ octahedron, angles 81 to 99°]. Fe has 5 O (4 at 1.96 and 1 at 2.13 Å) [FeO₅ trigonal bipyramid]. O1 has 4 Fe (3 at 1.96 and 1 at 2.13 Å). O2 has 1 Fe at 1.96 Å and 3 Lu at 2.22 Å. The shortest Fe–Fe distance is 3.01 Å, Lu–Lu 3.39 Å and Lu–Fe 3.60 Å.", "Elemental O couldn't be calculated in AM05, so there is no formation energy.", "Magnetism: undecided, since the states that were compared may fill their orbitals differently. The results here are for the one that ends lowest, which is antiferromagnetic, with no net moment. Spins are opposed in 1/3 of the Fe–Fe pairs at 3.01 Å and in 2/3 at 3.39 Å. The spins form alternating (012) layers, 2.9 Å apart. The moments within atomic spheres, whose radii are about 0.4 of each atom's shortest bond and so grow with it, are Fe ±3.30, O1 ±0.13, O2 ±0.09 μB.", "This is the lowest state found from 15 collinear starts. On the structure relaxed from parallel spins, rougher runs with fewer k-points give the states these energies in meV per Fe, by the share of Fe–Fe pairs that are opposed: 1/3 at 3.02 Å, 2/3 at 4.58 Å and 2/3 at 6.29 Å, −134; this order (1/3 at 3.02 Å, all at 4.58 Å and 1/3 at 6.29 Å), −133; 1/3 at 3.02 Å, 2/3 at 4.58 Å and 1/3 at 6.29 Å, −133; 1/3 at 3.02 Å, all at 4.58 Å and 2/3 at 6.29 Å, −133; parallel, 0; all at 3.02 Å, all at 4.58 Å and all at 6.29 Å, +33. With each relaxed and with the full k-points, this state lies 168 meV per Fe below parallel spins. The order that is lowest in the list ends 8.1 meV per Fe above this one. The list leaves out further states, from −80 up.", "This order drops a symmetry axis through the Fe ions, whose partly filled d level can then take a filling of its orbitals that parallel spins may have missed. So its difference from parallel spins may not be a coupling of the spins and isn't counted as one, and the order is in doubt.", "This order strains the crystal by up to 1.0% and shifts atoms by up to 0.10 Å, which is averaged out in the structure above. Before that averaging, Fe has 5 O at 1.95 to 2.14 Å.", "Band gap (AM05): none, as the valence and conduction bands overlap, by at least 0.16 eV. The density of states at the Fermi level, averaged over about 0.1 eV, is 0.22 per eV per atom."], "on_the_method": {"caveats": ["This order drops a symmetry axis through the Fe ions, whose partly filled d level can then take a filling of its orbitals that parallel spins may have missed. So its difference from parallel spins may not be a coupling of the spins and isn't counted as one, and the order is in doubt."]}}, "run_times": {"this_calculation": ["VASP, AM05 single point, 19 runs: from 27 s (7 atoms, 200 k-points, light settings) to 11 min (14 atoms, 400 k-points, spin-polarised) on 16 vCPUs, summing to 34 min.", "VASP, AM05 single point, 3 runs (28 atoms, spin-polarised): from 5.7 min (64 k-points, light settings) to 35 min (200 k-points) on 32 vCPUs, summing to 47 min.", "The learned potential PET-OMat, finite-difference Hessian to precondition DFT's relaxation, 3 runs: from 7 s (7 atoms) to 9 s (28 atoms) on 4 vCPUs (Intel Xeon), summing to 24 s.", "VASP, AM05 relaxation, 2 runs (spin-polarised, 5 steps): 4.3 min (7 atoms, 338 k-points) and 12 min (14 atoms, 120 k-points) on 16 vCPUs (AMD EPYC).", "VASP, AM05 relaxation (28 atoms, 60 k-points, spin-polarised, 6 steps): 28 min on 32 vCPUs (Intel Xeon).", "VASP, AM05 single point with band energies (14 atoms, 400 k-points, bands at 879 k-points, spin-polarised): 83 min on 16 vCPUs (AMD EPYC).", "Together these used 76 vCPU-hours."]}}